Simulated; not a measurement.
{"material": "amorphous Si₈₁B₁₉ oxynitride with 50% N", "nominal_atomic_percent": {"B": 7.53, "N": 30.19, "O": 30.19, "Si": 32.09}, "how_its_cells_were_made": "The learned potential PET-MAD-S 1.6 cooled 6 melts of about 99 atoms (starting temperature 4000 to 4400 K) at 110 to 120 K/ps, with its pressure corrected to DFT's, to 45% of their starting temperature, and then to 300 K in a few ps. VASP, in r²SCAN+rVV10 without spin, then relaxed each glass's atoms and volume at 0 K. Springs kept the hot anions from pairing. So fast a quench leaves more disorder than a real glass has, and the composition may really crystallise or unmix.", "caution": "Some of these results are doubtful; see the notes after them.", "cells": 6, "density": {"method": "The volume that VASP's r²SCAN+rVV10 gave after the learned potential's quench.", "known_error": "It was 4% from the measured density (root mean square) in 45 oxide glasses and dense films.", "caution": "Some of these results are doubtful; see the notes after them.", "g_per_cm3": 2.48, "notes_on_the_results": {"caution": ["In cell 6, 7.5% of the volume lies over 2.2 Å from any atom, where another cell of this glass has 1%. Such holes can put the density, the conductivity and the dielectric constants far under a dense film's."]}}, "thermal_conductivity": {"method": "Calculated by the harmonic theory of Allen and Feldman, in r²SCAN+rVV10 without spin, by our plane-wave PAW DFT code. That relaxed each cell's atoms again at its volume, to 0.003 eV/Å, and found its force constants by perturbation theory, at 500 eV and Γ. They were interpolated to 4×4×4 wavevectors, with the long-ranged forces of the Born charges. A mode's diffusivity sums its couplings to the others by the heat flux, and we gave that sum's delta function a Gaussian's standard deviation of 1.7 to 1.9 meV, which is four spacings of the lower half of the modes. The modes have Bose–Einstein statistics, and the structure is frozen at every temperature. Anharmonicity, the long free paths of sound waves, any electrons' heat and a film's interfaces are left out.", "known_error": "It usually reads low, and it failed its check on films. For about 55 bulk oxide glasses at room temperature, it gave a median 0.8 of the measured value, and 0.65 to 1.1 for eight in ten. About a quarter of those were measured as diffusivities, which we multiplied by our own heat capacities. For 19 oxide and nitride films the median was 0.8 too, but that range was 0.5 to 1.6, and it predicted the changes between one laboratory's films no better than assuming none. In–Zn and In–Ga–Zn oxides read 0.45 to 0.75, and no oxide of Hf or Zr could be checked. Other temperatures are nearly unchecked, and the cold values can be much lower still, as Si₃N₄'s was at 100 K.", "numerical_tests": "In tests on three to fourteen oxide cells each, other k-points, a higher cutoff or HSE06 moved the value at 300 K by under 2%. Twice the atoms moved Al₂O₃'s by 2%, and SiO₂'s by −1 ± 8%. VASP's force constants, with our own sum, agreed within 3% in two cells.", "cautions": ["Some of these results are doubtful; see the notes after them."], "at_300_k_w_per_m_k": 1.0, "its_standard_error_over_the_cells": 0.04, "by_cell_at_300_k_w_per_m_k": {"1": 1.09, "2": 1.1, "3": 0.99, "4": 0.938, "5": 1.02, "6": 0.871}, "thermal_diffusivity_at_300_k_mm2_per_s": 0.552, "by_temperature_w_per_m_k": {"100 K": 0.409, "150 K": 0.623, "200 K": 0.785, "250 K": 0.907, "300 K": 1.0, "400 K": 1.13, "500 K": 1.21, "600 K": 1.26}, "notes_on_the_results": {"cautions": ["In cells 1 and 3, halving or doubling the Gaussian changes the value at 100 K by 10 to 11%."]}}, "minimum_thermal_conductivity": {"method": "Cahill and Pohl's formula, for comparison, with the speeds of sound from Voigt's averages of VASP's r²SCAN+rVV10 elastic constants. For those a learned potential proposed how the ions follow a strain.", "known_error": "For about 75 oxides and nitrides, the value at 300 K was a median 1.0 times the measured one, and 0.7 to 1.6 for eight in ten. Such cells' Young's moduli average about a fifth under the measured ones, so the speeds are probably a tenth low.", "longitudinal_and_transverse_speeds_km_per_s": [7.68, 4.51], "at_300_k_w_per_m_k": 1.3, "at_high_temperature_w_per_m_k": 1.7}, "thermodynamics": {"method": "Our harmonic sums over the same r²SCAN+rVV10 modes of our DFT code, at constant volume.", "known_error": "They weren't checked against measurements. They leave out anharmonicity, expansion, the glass transition and the configurational entropy.", "heat_capacity_j_per_g_k": {"100 K": 0.212, "150 K": 0.365, "200 K": 0.504, "250 K": 0.626, "300 K": 0.73, "400 K": 0.891, "500 K": 1.0, "600 K": 1.08}, "vibrational_entropy_at_300_k_j_per_k_and_mole_of_atoms": 11.4, "zero_point_energy_mev_per_atom": 113.0}, "vibrations": {"method": "Our sums over the same harmonic r²SCAN+rVV10 modes and Allen–Feldman diffusivities of our DFT code, with the cells pooled. A participation ratio is 1 where all atoms share a mode's energy equally.", "known_error": "They weren't checked against measurements. In four cells of various glasses, VASP's wavenumbers agreed within about 5 cm⁻¹ (root mean square). So small a cell describes the lowest band poorly, and overstates a localised mode's participation ratio.", "columns": ["per cent of the modes", "their mean diffusivity in mm²/s", "per cent of the conductivity at 300 K", "their mean participation ratio at Γ", "per cent of the infrared intensity at Γ, by the Born charges of every cell"], "by_wavenumber_per_cm": {"0 to 100": [2.6, 1.239, 10.6, 0.33, 0.0], "100 to 200": [9.3, 0.784, 22.9, 0.44, 0.3], "200 to 300": [11.1, 0.685, 22.1, 0.47, 0.8], "300 to 400": [12.4, 0.553, 18.0, 0.47, 2.8], "400 to 500": [11.0, 0.432, 10.9, 0.45, 5.1], "500 to 600": [7.3, 0.366, 5.1, 0.39, 4.2], "600 to 700": [7.4, 0.328, 3.7, 0.31, 4.8], "700 to 800": [8.3, 0.296, 3.0, 0.33, 9.1], "800 to 900": [7.4, 0.214, 1.5, 0.27, 14.7], "900 to 1000": [6.4, 0.184, 0.9, 0.18, 18.3], "1000 to 1100": [6.2, 0.213, 0.7, 0.17, 14.6], "1100 to 1200": [5.3, 0.208, 0.5, 0.15, 8.8], "1200 to 1300": [2.3, 0.141, 0.1, 0.07, 5.4], "1300 to 1400": [1.4, 0.133, 0.0, 0.05, 4.8], "1400 to 1500": [0.9, 0.105, 0.0, 0.04, 2.9], "1500 to 1600": [0.2, 0.039, 0.0, 0.03, 0.5], "1600 to 1700": [0.1, 0.033, 0.0, 0.02, 0.2], "1800 to 1900": [0.2, 0.025, 0.0, 0.02, 1.3], "1900 to 2000": [0.2, 0.052, 0.0, 0.02, 1.2], "2000 to 2100": [0.1, 0.028, 0.0, 0.02, 0.4]}}, "dielectric_response": {"method": "Perturbation theory in r²SCAN+rVV10 by our DFT code, on a shifted 2×2×2 mesh, with the ions' part from the harmonic modes at Γ. One soft mode can dominate that part in a cell, so these are medians over every cell.", "known_error": "These weren't themselves checked against measurements. In 356 oxide cells both constants were a median 2% above those of a method in VASP, whose static constant erred by about 25% against measured oxides. That one was 1.6 to 1.8 times too high for five of nine films with much La or Zr, and only 0.4 to 0.6 of the four highest measured constants, those of Nb₂O₅, SrTa₂O₆, LaLuO₃ and a bismuth borate.", "electronic_dielectric_constant": 2.95, "static_dielectric_constant": 5.53, "mean_born_charges_e": {"B": 1.97, "N": -2.11, "O": -1.8, "Si": 3.21}}, "notes_on_the_results": {"caution": ["In these cells, as last relaxed in r²SCAN+rVV10 by our DFT code, boron has only two neighbours within 2 Å at 8 of 45 sites. The learned potential's fast quench often leaves such atoms, which a real glass needn't have. In r²SCAN+rVV10, cells with them typically have a harmonic mode at 1,800 to 2,100 cm⁻¹, which cells without them lack."]}, "run_times": ["r²SCAN+rVV10 relaxation, perturbation theory with a field and Allen–Feldman sums in our DFT code, 6 runs (96 to 101 atoms): 350 to 382 s each on 16 vCPUs (AMD EPYC)."]}